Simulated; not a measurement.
{"series": "Sb vacancy at the dislocations of AlSb", "what_changes": "the dislocation", "about": "These values are gathered from the members' own records, and the series may have further members that aren't given here. A pair of members is compared in the methods that have both. The methods disagree on it if two put it in opposite orders, each by more than any stated margin, and it's otherwise too close to tell if one is within that margin. Signs are counted likewise. A percentage is null where the mean size is within the margin. Agreement between methods doesn't show that they're right.", "quantities": [{"quantity": "the binding energy at the best place found, with the Fermi level at mid-gap unless a note says otherwise, in eV (positive for attraction)", "methods_and_checks": ["Plane-wave PAW DFT, on periodic arrays of dislocations 1 to 4 nm apart. r²SCAN relaxed the structures, and the other methods are single points. This kind of calculation missed its small check against measurements. In Si, r²SCAN binds neutral O 44% and neutral B 90% more strongly than measured, and neutral Au 53% more weakly, though measurements average over sites. A weaker check of sites, mostly against images of nitride alloys, passed with 9 of 10: in eight cases in GaN, AlN and diamond (four from one experiment) r²SCAN puts the solute on the observed side of the core, as its size alone would, and in GaN it picks the dislocation that gathers more Al, but not the one that gathers more Mg. Binding energies in other hosts, and the charge levels, are unchecked."], "members": [{"member": "30° Shockley partial (Al core)", "note": "Its charge is −1 at the core and −1 in the perfect crystal. Its record lists doubts.", "r²SCAN": 1.02, "HSE06": 1.02, "dielectric-dependent r²SCAN hybrid": 1.04}, {"member": "30° Shockley partial (Sb core)", "note": "Its charge is −1 at the core and −1 in the perfect crystal. Its record lists doubts.", "r²SCAN": 1.8, "HSE06": 1.78, "dielectric-dependent r²SCAN hybrid": 1.87}, {"member": "90° Shockley partial (Al core; double period)", "note": "Its charge is +1 at the core and −1 in the perfect crystal. Its record lists doubts.", "r²SCAN": 1.06, "HSE06": 1.24, "dielectric-dependent r²SCAN hybrid": 1.21}, {"member": "90° Shockley partial (Sb core; double period)", "note": "Its charge is −1 at the core and −1 in the perfect crystal. Its Fermi level is 40% of the way up the gap. Its record lists doubts.", "r²SCAN": 2.31, "HSE06": 2.31, "dielectric-dependent r²SCAN hybrid": 2.4}], "agreement": {"margin": 0.03, "all methods": {"on_each_member's_sign": {"agree": 4, "disagree": 0}, "on_each_pair's_order": {"agree": 6, "disagree": 0}}, "HSE06 against r²SCAN": {"on_each_member's_sign": {"agree": 4, "disagree": 0}, "on_each_pair's_order": {"agree": 6, "disagree": 0}, "mean_difference": 0.04, "mean_absolute_difference_as_percent_of_the_mean_size": 3.2, "mean_absolute_difference_in_changes_between_members_as_percent_of_their_mean_size": 13.0}, "dielectric-dependent r²SCAN hybrid against r²SCAN": {"on_each_member's_sign": {"agree": 4, "disagree": 0}, "on_each_pair's_order": {"agree": 6, "disagree": 0}, "mean_difference": 0.0825, "mean_absolute_difference_as_percent_of_the_mean_size": 5.3, "mean_absolute_difference_in_changes_between_members_as_percent_of_their_mean_size": 8.9}}}]}